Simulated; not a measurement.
{"formula": "CdZnS2", "space_group": "P-4m2", "property": "point defect", "of": {"defect": "Cd on Zn's site"}, "method": {"name": "r²SCAN supercell at one k-point, searched from several starting structures in PBEsol, corrected for its size, and set against HSE06's band edges", "program": "VASP 6.6.1, with our DFT code for the band edges and the permittivity, and pydefect 0.10.1 for the correction", "known_error": "This sort of defect wasn't checked systematically, but donors' levels deeper than 0.1 eV were 0.4 eV from measured ones on average, and anion vacancies' 0.6 eV; formation energies were 0.5 eV off for Schottky and Frenkel pairs, nearly all in halides, and a like calculation of neutral oxygen vacancies was 0.8 eV off."}, "notes": ["Charges from +2 to −2 were calculated, in a supercell of 48 atoms whose images lie 10.5 Å apart. There, at one k-point, VASP relaxed 14 defect structures with PBEsol, and then, with r²SCAN, the best at each charge that the defect held. A relaxation stops, often at its first step in the second functional, once it is predicted to gain under 4 meV more in the first or 8 meV in the second, and that gain is counted. One that runs out of steps may have up to 50 meV left. The size correction (after Kumagai and Oba) uses a static permittivity of 8.8 to 9.1 by axis.", "An electron that might trap itself beside it wasn't sought. Only the nearest neighbours are listed, so longer bonds may be left out. HSE06 often makes so wide a gap too narrow, by a few tenths of an eV or, in the widest, by over 2 eV, so levels may lie further from one edge or both than is given, and one just inside the true gap may be missed. The edges' error also passes into the formation energies of charged states, and of those with a shallow or localised carrier.", "The remaining notes are on the crystal's structure and ground state.", "The gap in r²SCAN is typically 20 to 30% too narrow, by our tests."], "caution": "Some of these results are doubtful; see the notes after them.", "structure": {"cell": {"a": 3.953, "c": 5.709}, "sites": [["Cd", "1a", 0, 0, 0], ["Zn", "1c", 0.5, 0.5, 0.5], ["S", "2g", 0, 0.5, 0.276]], "relaxed_in": "r²SCAN", "starting_structure": "a calculated one from the Materials Project"}, "values": {"host_band_gap_eV": 2.54, "stable_charges": [0], "transition_levels": [], "formation_energy_with_fermi_level_at_valence_band_top_eV": {"0": 0.01}, "formation_energy_with_fermi_level_in_mid_gap_eV": 0.01, "growth_for_these_energies": {"favours_the_defect": "most", "chemical_potentials_from_elements_at_0_K_eV": {"Cd": 0.0, "Zn": -0.34}, "in_equilibrium_with": ["the phases into which the crystal would decompose, in its place", "solid CdS from the Materials Project"]}}, "ground_state": {"method": "r²SCAN", "program": "our DFT code", "energy_above_hull_meV_per_atom": 20, "magnetic_order": "none"}, "notes_on_the_results": {"notes": ["Aligned by the mean electrostatic potential, HSE06's valence-band top lies 0.42 eV below r²SCAN's, and its conduction-band bottom 0.20 eV above r²SCAN's, whose gap is 1.92 eV with the supercell's settings. Unless it is said below, a deep level stays put while those edges move, so its depth changes by that edge's shift.", "The defect is neutral at every Fermi level, with no level in the gap.", "At a charge of 0, it has 4 S at 2.52 Å, where Zn had 4 S at 2.35 Å.", "These energies put the crystal 20 meV per atom above its competing phases, which is within the functional's error, so the chemical potentials are those at which those phases coexist.", "With the Fermi level at the valence-band top, the formation energy is 1.18 eV at a charge of +2. By these runs that charge is never stable, and in a larger cell the defect may not keep it.", "The remaining notes are on the crystal's structure and ground state.", "Another structure of this formula, one built by analogy in space group I-42d, lies 12 meV per atom below the crystal."]}, "run_times": {"this_property": ["Our DFT code, r²SCAN single point (4 atoms, 96 k-points): 2 s on 4 vCPUs (Intel Xeon).", "Our DFT code, HSE06 single point (4 atoms, 108 k-points): 6 s on 16 vCPUs (Intel Xeon).", "Our DFT code, r²SCAN single point with band energies (4 atoms, 216 k-points, bands at 4 k-points): 4 s on 4 vCPUs (Intel Xeon).", "Our DFT code, r²SCAN DFPT Γ-point phonons, permittivity and Born charges with their ground state (4 atoms, 150 k-points, 600-point k-mesh for the field's response in a reduced basis): 1.7 min on 4 vCPUs (Intel Xeon).", "pydefect, finite-size charge corrections, 15 runs: 2 to 3 s each on 4 vCPUs, summing to 39 s.", "Its runs, timed or not, include those on the perfect crystal, and any on an element, but not those behind its hull of competing phases."]}}